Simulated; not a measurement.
{"formula": "RhIr5Al6", "space_group": "Cmmm", "property": "plasma frequency and Fermi velocity", "method": {"name": "r²SCAN", "program": "The DFT code and BoltzTraP2 26.3.1", "known_error": "In our tests on 28 metals, its plasma frequencies missed the measured ones by 13% in the median and were mostly too high, most of all in the magnets Fe and FeSn, at 1.7 and 2.6 times the measured."}, "notes": ["BoltzTraP2 interpolated the bands from 10912 irreducible k-points. The sums over the Fermi surface are at 300 K, without spin–orbit coupling. The plasma frequency is Drude's, unscreened. All electrons are taken to have one mean free path λ, which isn't calculated. Correlations that make electrons heavier are left out."], "values": {"plasma_frequency_eV": 4.25, "rms_fermi_velocity_1e5_m_per_s": 6.66, "resistivity_times_mean_free_path_1e-16_ohm_m2": 23.0, "lowest_plasma_frequency_eV": 4.15, "highest_plasma_frequency_eV": 4.36, "resistivity_times_mean_free_path_along_best_axis_1e-16_ohm_m2": 21.7, "resistivity_times_mean_free_path_along_worst_axis_1e-16_ohm_m2": 24.8}, "structure": {"cell": {"a": 4.23, "b": 12.687, "c": 5.983}, "sites": [["Rh", "2a", 0, 0, 0], ["Ir", "2d", 0, 0, 0.5], ["Ir", "4i", 0, 0.3334, 0], ["Ir", "4j", 0, 0.3332, 0.5], ["Al", "4l", 0, 0.5, 0.2483], ["Al", "8n", 0, 0.166, 0.249]], "relaxed_in": "r²SCAN", "starting_structure": "a calculated one from the Alexandria database"}, "ground_state": {"method": "r²SCAN", "program": "dft", "energy_above_hull_meV_per_atom": 0, "magnetic_order": "none"}, "notes_on_the_results": {"notes": ["The plasma frequency is 4.36 eV along a, 4.25 along b and 4.15 along c, with a root mean square of 4.25. On their own k-mesh, these sums have 0.21 states per eV and atom at the Fermi level.", "The resistivity times λ is 21.7 × 10⁻¹⁶ Ω m² along a, 22.8 along c and 24.8 along b, with a harmonic mean of 23.0."]}, "run_times": {"this_property": ["r²SCAN single point with band energies, 24 runs (12 atoms, 270 k-points): from 10 s (bands at 320 k-points) to 29 s (bands at 1,091 k-points) on 16 vCPUs (AMD EPYC), summing to 7.4 min.", "BoltzTraP2, band interpolation and Boltzmann transport, 4 runs (12 atoms): from 14 s (7 bands, 99 irreducible k-points) to 26 s (8 bands, 1,530 irreducible k-points) on 4 vCPUs (AMD EPYC), summing to 75 s.", "BoltzTraP2, band interpolation and Boltzmann transport, 2 runs (12 atoms, 8 bands): 74 s (4,048 irreducible k-points) and 8.9 min (10,912 irreducible k-points) on 32 vCPUs (Intel Xeon).", "Together these used 7.5 vCPU-hours."]}}